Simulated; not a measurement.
{"formula": "LaEuPt2Ge4", "space_group": "Amm2", "property": "Mössbauer parameters", "of": {"nucleus": "151Eu"}, "method": {"name": "r²SCAN", "program": "dft", "known_error": "In our tests its isomer shifts missed 26 measured ones by 1.3 mm/s on average, of a range of 14."}, "notes": ["The parameters are for atoms at rest. Velocities are for the γ ray of 21.54 keV. The coupling is eQVzz, for the ground level's tabulated quadrupole moment Q of +903 mb (Stone, IAEA, INDC(NDS)-0833, 2021).", "The isomer shift is against EuF₃, from the density at the nucleus by a straight line that is fitted to the measured shifts of 26 sites. It spreads the shifts of Eu(II) about half as widely again as they are measured. For Eu(III) it has held only in oxides and a fluoride. Beside Cl and Br, r²SCAN left that ion partly divalent, and its shift 4 mm/s too low. We haven't compared this nucleus's calculated couplings with measured ones.", "Spin–orbit coupling is left out, which can move the gradients at and beside Eu and Pt. In our tests it moved some heavy elements' by next to nothing, and Bi's in Bi₂Se₃ by over half.", "The gradients are those of the magnetic state, whose order, uneven filling of the orbitals or slight distortion can give a site a gradient or an asymmetry that the structure's symmetry forbids.", "In a metal, Eu that is really trivalent or of intermediate valence can come out too nearly divalent, with a shift that is several mm/s too low.", "The remaining notes are on the crystal's structure and ground state.", "r²SCAN puts Eu's filled 4f levels too high, which narrows the gap of a compound of divalent Eu or closes it, and its volume can be 5% too small.", "r²SCAN can choose the wrong magnetic order in a metal."], "values": {"sites": {"Eu": {"isomer_shift_mm_per_s": -9.9, "quadrupole_coupling_mm_per_s": 5.49, "Vzz_1e21_V_per_m2": 4.37, "asymmetry": 0.35, "Vzz_axis": "along c"}}}, "structure": {"cell": {"a": 4.404, "b": 4.415, "c": 17.302}, "sites": [["La", "2a", 0, 0, 0], ["Eu", "2b", 0.5, 0, 0.2166], ["Pt", "2a", 0, 0, 0.7884], ["Pt", "2b", 0.5, 0, 0.4299], ["Ge", "2a", 0, 0, 0.3583], ["Ge", "2a", 0, 0, 0.6465], ["Ge", "2b", 0.5, 0, 0.5725], ["Ge", "2b", 0.5, 0, 0.8576]], "relaxed_in": "r²SCAN", "starting_structure": "a calculated one from the Open Quantum Materials Database"}, "ground_state": {"method": "r²SCAN", "program": "dft", "energy_above_hull_meV_per_atom": 0, "magnetic_order": "antiferromagnetic"}, "notes_on_the_results": {"notes": ["No hyperfine field is given, since in our tests at Eu and Gd its contact part was 3 to 8 times the whole measured field."]}, "run_times": {"this_property": ["r²SCAN single point with electric field gradients, 2 runs (16 atoms, spin-polarised): 88 s (288 k-points) and 2.0 min (576 k-points) on 16 vCPUs."]}}